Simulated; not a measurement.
{"material": "amorphous SiO₂/largely crystalline HfO₂ with an oxide layer of Y", "family": "dipole layers between amorphous silica and largely crystalline hafnia", "design": {"dopant": "Y", "codopant": null, "share": 50}, "added_cations_1e14_per_cm2": {"Y": 7.26}, "method": "Learned potentials made this structure. NEP89 quenched the two films, and PET-MAD relaxed them, and then, with every mass set to 25 u, melted the middle of the stack at 5000 K, held it at 3200 K for 4.5 ps, cooled it to 1400 K in 9 ps and then to 100 K, and relaxed it. r²SCAN at 500 eV (PAW, Γ point, dipole correction) then relaxed it for up to 12 steps, towards 0.12 eV/Å. Atoms tagged 0 stayed where the potentials put them, and those tagged 2 moved as one body. The undoped stacks' and crystalline oxides' values were calculated beforehand in the DFT code, with the same PAW files. A threshold shift is the vacuum step of a blank, which is the same stack with a layer of HfO₂, less this stack's.", "check_against_measurements": "This method missed its check: for six elements, differences between mean shifts were 0.32 V off, where 0.25 was allowed and predicting no change gives 0.44. That supports a large change's direction, and not its size. The other quantities are unchecked. Measured with Y alone, in other stacks: −0.14 V for 0.1 nm of its oxide, and −0.22 V for 0.7 nm (Zheng et al., IEEE Transactions on Electron Devices, 2022).", "limits": "There is no silicon channel, gate metal or fixed charge, and the layer was put at the interface by hand. The potentials have no explicit long-range electrostatics. PET-MAD's energies favour large dipoles more than r²SCAN's do, so it probably exaggerates differences between layers. The slab's free faces can set its gap. The melt's height is fixed by an assumed volume for each oxide, which the added thickness mostly repeats.", "note": "This is one small glass. Its step scatters from glass to glass by 0.6 to 1.2 V, depending on the layer, so only the mean of many is a prediction. A state's shares are as the DFT code divides it among the atoms, and another division would give other shares.", "zero_of_the_shifts": "The blank only adds HfO₂ to HfO₂, which should shift nothing, yet its vacuum step lies 0.26 ± 0.05 V from that of the stack with no layer, for an unknown cause. So the zero of these shifts is unsure by about that much, and those from the blank were mostly more negative than the measured ones.", "threshold_shift_of_all_cells_V": {"mean": -0.468, "standard_error": 0.07, "cells": 128, "mean_from_the_stack_with_no_layer": -0.203}, "r2SCAN": {"vacuum_step_hafnia_less_silica_eV": -1.771, "slab_gap_eV": 4.192, "highest_filled_state_shares": {"Si": 0.01, "O": 0.95, "Hf": 0.01, "Y": 0.03}, "lowest_empty_state_shares": {"Si": 0.0, "O": 0.4, "Hf": 0.6, "Y": 0.0}, "threshold_shift_V": -0.631, "largest_force_left_eV_per_angstrom": 0.145, "dopants": {"Y": {"effective_coordination_number": 5.57, "oxygen_bond_angstrom": 2.288, "share_of_its_oxygens_on_Si": 0.35, "share_of_its_oxygens_on_Hf": 0.65}}, "Si_O_Si_bridges": 43, "oxygens_on_one_Si": 10, "O_O_bonds": 0}, "structure_from_the_learned_potentials": {"cell_angstrom": [10.5, 10.5, 29.0], "elements": "Si O O O O O Si Si Si O O Si O O O O Si O Si O O Si Si O O O Si O O Si O O Si Si O Si O Si O O Si Si Si O O O O O Si O O O O O O O O O Si O O O Si O Si O Si O O O Si O Hf Hf Hf O O O O O O O O O O O O Hf Hf Hf O O Hf Hf Hf O Hf Hf O Hf Hf O O O O O Hf O O O Hf Hf O Hf O O O Hf O Hf O O O O O O O O Hf O O O O O O Hf Hf Hf O Hf O O O O O O Y O O Y O O O O Y Y O Y Y Y O O O Y", "tags": "11100010111010010101100000010100011110001100100101010010101101101001010122221122211221111112112221212121112211112111221221111222221221212221112211111111111111111111", "positions_angstrom": [[8.189, 4.071, 10.67], [9.217, 2.845, 10.463], [3.89, 10.135, 9.523], [1.648, 9.165, 5.498], [3.771, 7.743, 5.12], [7.476, 1.032, 5.761], [1.147, 5.49, 12.74], [8.667, 5.42, 8.174], [0.816, 8.431, 12.327], [1.406, 2.498, 11.163], [6.67, 3.65, 10.3], [5.131, 8.196, 5.907], [9.895, 1.829, 12.703], [7.151, 5.95, 8.054], [3.136, 3.356, 7.063], [9.523, 7.754, 14.841], [9.757, 3.975, 6.152], [7.981, 4.599, 12.156], [4.71, 3.02, 7.035], [6.36, 0.992, 16.218], [2.067, 4.203, 9.297], [0.182, 9.459, 6.114], [2.316, 7.725, 5.816], [6.136, 0.165, 7.783], [9.752, 8.157, 5.776], [8.655, 4.036, 7.34], [6.038, 0.501, 6.223], [0.593, 2.83, 14.913], [9.465, 2.635, 5.346], [2.47, 3.669, 10.791], [4.958, 1.707, 6.097], [1.26, 6.576, 5.397], [10.224, 6.617, 5.961], [3.316, 9.026, 10.638], [0.009, 4.345, 12.781], [5.382, 2.72, 10.13], [0.574, 6.844, 12.048], [5.891, 5.716, 7.065], [1.317, 1.88, 8.365], [0.708, 3.971, 6.869], [5.539, 10.333, 9.286], [7.287, 4.131, 13.536], [0.189, 0.71, 8.523], [9.818, 6.382, 7.533], [7.497, 9.368, 13.888], [0.458, 9.828, 7.69], [9.933, 0.17, 5.398], [5.79, 1.151, 10.409], [9.016, 1.282, 6.114], [2.358, 4.894, 11.824], [6.062, 6.858, 5.891], [10.408, 0.622, 10.132], [9.345, 1.273, 7.735], [4.539, 5.926, 7.957], [3.555, 7.62, 9.807], [2.402, 7.455, 7.426], [8.854, 5.231, 9.759], [9.585, 5.311, 5.223], [10.372, 1.934, 11.137], [1.648, 8.528, 13.709], [4.741, 8.423, 7.478], [4.117, 9.261, 12.033], [10.046, 3.113, 13.758], [5.104, 2.772, 8.579], [9.142, 9.204, 14.168], [5.697, 9.625, 5.4], [1.774, 3.389, 7.934], [1.72, 9.076, 11.099], [5.662, 4.224, 6.465], [6.727, 5.489, 14.194], [3.788, 7.325, 8.233], [6.339, 9.255, 10.137], [4.589, 4.479, 23.44], [8.089, 9.732, 23.458], [6.339, 1.815, 22.344], [8.089, 0.7, 22.066], [2.798, 9.807, 19.484], [4.903, 9.832, 17.745], [6.341, 8.438, 23.828], [4.59, 3.226, 21.856], [8.093, 8.481, 21.873], [1.014, 1.806, 17.982], [6.6, 4.342, 19.757], [6.337, 5.627, 23.873], [6.336, 0.381, 23.88], [2.828, 2.334, 20.168], [8.2, 6.831, 18.34], [2.9, 6.222, 18.483], [4.653, 8.759, 19.612], [6.232, 5.926, 18.64], [4.296, 4.848, 18.88], [4.589, 0.699, 22.058], [8.139, 3.004, 19.766], [0.955, 2.964, 19.6], [4.588, 9.734, 23.455], [1.089, 0.7, 22.059], [1.089, 4.481, 23.446], [5.173, 2.162, 15.062], [4.591, 8.479, 21.872], [6.147, 9.451, 15.591], [8.088, 4.479, 23.444], [6.47, 5.198, 16.862], [2.839, 0.384, 23.876], [6.396, 9.8, 19.88], [6.368, 7.342, 20.194], [1.49, 4.778, 18.78], [2.841, 7.069, 22.353], [9.836, 3.187, 23.819], [9.843, 1.92, 20.29], [7.789, 9.696, 17.767], [4.7, 3.129, 19.738], [10.133, 6.02, 18.576], [9.842, 8.44, 23.829], [8.111, 8.608, 19.525], [6.267, 2.892, 13.491], [9.908, 7.33, 20.229], [8.09, 5.955, 22.06], [9.838, 1.818, 22.348], [4.292, 4.018, 15.239], [9.84, 7.07, 22.354], [2.841, 5.628, 23.873], [2.003, 9.55, 16.276], [9.609, 4.272, 19.335], [10.258, 5.792, 16.63], [9.976, 9.697, 19.173], [2.84, 3.188, 23.811], [1.084, 3.227, 21.862], [9.84, 0.383, 23.88], [2.839, 1.816, 22.342], [8.088, 3.228, 21.858], [8.09, 1.896, 18.118], [9.839, 5.628, 23.874], [1.091, 5.952, 22.06], [1.668, 5.696, 14.254], [1.089, 8.478, 21.872], [6.368, 0.7, 18.309], [1.089, 9.734, 23.454], [6.34, 7.07, 22.352], [6.338, 3.186, 23.813], [1.114, 8.747, 19.81], [4.703, 1.999, 18.12], [8.618, 3.643, 14.432], [4.59, 5.952, 22.055], [2.839, 8.44, 23.826], [4.014, 3.132, 10.898], [2.87, 7.332, 20.227], [6.158, 10.043, 12.158], [2.86, 6.097, 16.496], [6.754, 7.662, 16.018], [8.248, 6.148, 15.751], [4.51, 8.477, 15.03], [9.542, 10.328, 15.253], [4.681, 7.274, 18.208], [6.34, 1.88, 20.188], [5.008, 6.219, 15.491], [1.163, 7.518, 15.699], [1.152, 7.464, 18.221], [3.115, 9.996, 14.324], [9.628, 0.505, 17.282], [2.195, 4.023, 15.688], [3.305, 1.5, 15.51], [5.186, 0.372, 13.995], [9.9, 9.211, 12.67], [2.919, 0.559, 17.551]]}, "structure_after_r2SCAN": {"cell_angstrom": [10.5, 10.5, 29.0], "elements": "Si O O O O O Si Si Si O O Si O O O O Si O Si O O Si Si O O O Si O O Si O O Si Si O Si O Si O O Si Si Si O O O O O Si O O O O O O O O O Si O O O Si O Si O Si O O O Si O Hf Hf Hf O O O O O O O O O O O O Hf Hf Hf O O Hf Hf Hf O Hf Hf O Hf Hf O O O O O Hf O O O Hf Hf O Hf O O O Hf O Hf O O O O O O O O Hf O O O O O O Hf Hf Hf O Hf O O O O O O Y O O Y O O O O Y Y O Y Y Y O O O Y", "tags": "11100010111010010101100000010100011110001100100101010010101101101001010122221122211221111112112221212121112211112111221221111222221221212221112211111111111111111111", "positions_angstrom": [[8.421, 3.964, 10.604], [9.571, 2.863, 10.348], [4.062, 10.14, 9.548], [1.648, 9.165, 5.498], [3.771, 7.743, 5.12], [7.476, 1.032, 5.761], [1.556, 5.437, 12.739], [8.667, 5.42, 8.174], [1.174, 8.384, 12.342], [1.689, 2.374, 11.159], [6.913, 3.527, 10.206], [5.131, 8.196, 5.907], [10.154, 1.834, 12.666], [7.151, 5.95, 8.054], [3.136, 3.356, 7.063], [10.025, 7.696, 14.847], [9.757, 3.975, 6.152], [8.296, 4.317, 12.136], [4.71, 3.02, 7.035], [7.081, 0.685, 16.082], [2.17, 4.143, 9.313], [0.182, 9.459, 6.114], [2.316, 7.725, 5.816], [6.136, 0.165, 7.783], [9.752, 8.157, 5.776], [8.655, 4.036, 7.34], [6.038, 0.501, 6.223], [1.057, 2.727, 14.836], [9.465, 2.635, 5.346], [2.709, 3.58, 10.755], [4.958, 1.707, 6.097], [1.26, 6.576, 5.397], [10.224, 6.617, 5.961], [3.558, 9.026, 10.653], [0.37, 4.342, 12.812], [5.58, 2.652, 10.077], [1.0, 6.798, 12.055], [5.891, 5.716, 7.065], [1.317, 1.88, 8.365], [0.708, 3.971, 6.869], [5.693, 10.298, 9.296], [7.683, 3.985, 13.577], [0.189, 0.71, 8.523], [9.818, 6.382, 7.533], [7.917, 9.164, 13.81], [0.458, 9.828, 7.69], [9.933, 0.17, 5.398], [6.017, 1.099, 10.375], [9.016, 1.282, 6.114], [2.695, 4.817, 11.772], [6.062, 6.858, 5.891], [10.513, 0.558, 10.142], [9.345, 1.273, 7.735], [4.539, 5.926, 7.957], [3.671, 7.614, 9.818], [2.402, 7.455, 7.426], [8.92, 5.232, 9.745], [9.585, 5.311, 5.223], [10.629, 1.894, 11.103], [2.024, 8.526, 13.715], [4.741, 8.423, 7.478], [4.438, 9.24, 12.012], [10.449, 3.065, 13.749], [5.104, 2.772, 8.579], [9.555, 9.097, 14.114], [5.697, 9.625, 5.4], [1.774, 3.389, 7.934], [1.997, 9.129, 11.138], [5.662, 4.224, 6.465], [7.172, 5.409, 14.107], [3.788, 7.325, 8.233], [6.541, 9.198, 10.066], [5.428, 4.189, 23.273], [8.928, 9.442, 23.291], [7.178, 1.525, 22.176], [8.928, 0.41, 21.899], [3.608, 9.513, 19.404], [5.657, 9.587, 17.616], [7.18, 8.147, 23.66], [5.429, 2.936, 21.688], [8.932, 8.191, 21.706], [1.777, 1.64, 17.836], [7.432, 4.029, 19.534], [7.176, 5.336, 23.706], [7.175, 0.09, 23.712], [3.668, 2.021, 19.94], [8.953, 6.56, 18.159], [3.65, 5.957, 18.355], [5.459, 8.482, 19.458], [6.976, 5.65, 18.512], [5.06, 4.619, 18.87], [5.428, 0.409, 21.891], [8.984, 2.705, 19.587], [1.767, 2.739, 19.452], [5.428, 9.443, 23.288], [1.928, 0.41, 21.892], [1.928, 4.19, 23.278], [5.688, 1.982, 15.274], [5.43, 8.188, 21.704], [6.561, 9.242, 15.508], [8.927, 4.189, 23.276], [7.136, 4.949, 16.725], [3.678, 0.093, 23.709], [7.194, 9.516, 19.72], [7.16, 7.059, 20.04], [2.27, 4.445, 18.385], [3.68, 6.779, 22.185], [10.675, 2.897, 23.651], [10.689, 1.654, 20.133], [8.661, 9.428, 17.671], [5.544, 2.842, 19.535], [10.853, 5.749, 18.405], [10.681, 8.149, 23.662], [8.92, 8.349, 19.386], [6.664, 2.761, 13.657], [10.698, 7.021, 20.079], [8.929, 5.664, 21.893], [10.677, 1.528, 22.18], [4.703, 3.788, 15.455], [10.68, 6.78, 22.186], [3.68, 5.338, 23.706], [2.146, 9.529, 16.512], [10.46, 4.025, 19.268], [10.931, 5.557, 16.445], [10.757, 9.439, 19.156], [3.679, 2.897, 23.644], [1.924, 2.937, 21.694], [10.679, 0.092, 23.713], [3.678, 1.526, 22.174], [8.928, 2.937, 21.691], [8.946, 1.619, 17.953], [10.678, 5.337, 23.706], [1.93, 5.662, 21.892], [2.168, 5.636, 14.211], [1.929, 8.188, 21.704], [7.269, 0.415, 18.121], [1.928, 9.444, 23.287], [7.179, 6.78, 22.184], [7.177, 2.895, 23.645], [1.892, 8.472, 19.663], [5.56, 1.836, 17.82], [9.051, 3.612, 14.472], [5.43, 5.662, 21.887], [3.678, 8.15, 23.658], [4.247, 3.044, 10.906], [3.658, 7.036, 20.08], [6.581, 9.922, 12.112], [3.458, 6.036, 16.389], [7.248, 7.476, 15.913], [8.821, 5.996, 15.632], [4.852, 8.328, 15.012], [10.003, 10.306, 15.054], [5.425, 6.995, 18.041], [7.168, 1.582, 20.001], [5.531, 6.027, 15.466], [1.726, 7.413, 15.663], [1.873, 7.159, 18.12], [3.63, 9.909, 14.178], [10.604, 0.151, 17.058], [2.537, 3.995, 15.78], [3.889, 1.15, 15.546], [5.696, 0.22, 13.97], [10.235, 9.095, 12.601], [3.613, 0.368, 17.586]]}, "run_times": ["melt and quench of 2 cells with the learned potential PET-MAD, 64 runs (164 atoms): 2,638 to 8,267 s each on 4 vCPUs (AMD EPYC, Intel Xeon).", "r²SCAN relaxation, 128 runs (164 atoms): 107 to 719 s each on 16 vCPUs (AMD EPYC, Intel Xeon).", "HSE06 single point, 4 runs (164 atoms): 399 to 619 s each on 16 vCPUs (AMD EPYC, Intel Xeon)."]}